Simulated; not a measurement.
{"formula": "Ba3Ca2Au4Zn2", "space_group": "P-3m1", "property": "optical response and colour of a metal", "method": {"name": "r²SCAN", "program": "dft", "known_error": "In our tests on 21 metals, its reflectance near 633 nm missed the measured one by 4 percentage points in the median, but by 19 to 28 in copper, TiN and AuAl₂, and in an earlier test by 38 in VN."}, "notes": ["The spectrum is that of independent particles, without local fields or spin–orbit coupling. The free electrons' damping isn't calculated, but taken as 0.1 eV. The transitions between bands are smeared by 0.1 eV, and their lifetimes, which would smooth peaks and dips, are left out.", "A reflectance is a flat surface's at normal incidence, and the colour is that of its mirror reflection in daylight. They and ε are means over polarisations. The film is free-standing and has that mean ε, and the sunlight is AM1.5G. The sphere is far smaller than the wavelength, and a value for a range is a mean over photon energy.", "r²SCAN puts the filled d bands of Au too high, so any transitions from them begin too low, in a true metal by some tenths of an eV.", "The lowest plasmon is taken as the first energy at which ε₁ rises through zero with an ε₂ under 2, or under 5 if that zero is sharp. The strongest peak of energy loss can lie far higher."], "values": {"unscreened_plasma_energy_of_free_electrons_eV": 3.06, "least_unscreened_plasma_energy_over_polarisations_eV": 2.55, "polarisation_of_plasmon_and_onset": "across c", "lowest_plasmon_eV": 3.69, "interband_onset_eV": null, "width_of_clear_window_above_plasmon_eV": 0.0, "reflectance_percent": {"450 nm": 58, "550 nm": 72, "633 nm": 70, "650 nm": 70}, "permittivity_at_633_nm": {"ε1": -11, "ε2": 11}, "interband_ε2": {"0.5 eV": 56, "0.75 eV": 45, "1 eV": 37, "1.25 eV": 31, "1.5 eV": 23, "2 eV": 11, "3 eV": 2.7, "5 eV": 5.9}, "plasmonic_quality_−ε1/ε2_at_633_nm": 1.0, "colour_CIELAB": {"L*": 87, "a*": -4, "b*": 9, "C*": 10}, "sunlight_absorbed_by_an_opaque_piece_percent": 33, "daylight_through_a_10_nm_film_percent": 43, "width_of_hyperbolic_range_eV": 0.0, "absorption_of_a_small_sphere_in_water_um2_per_um3": {"400 to 700 nm": 45, "700 to 1350 nm": 5.1}, "mean_interband_ε2_from_800_to_2500_nm": 38}, "structure": {"cell": {"a": 4.731, "c": 17.209}, "sites": [["Ba", "1a", 0, 0, 0], ["Ba", "2c", 0, 0, 0.2531], ["Ca", "2d", "1/3", "2/3", 0.435], ["Au", "2d", "1/3", "2/3", 0.1283], ["Au", "2d", "1/3", "2/3", 0.6236], ["Zn", "2d", "1/3", "2/3", 0.8726]], "relaxed_in": "r²SCAN", "starting_structure": "a calculated one from the Alexandria database"}, "ground_state": {"method": "r²SCAN", "program": "dft", "energy_above_hull_meV_per_atom": 61, "magnetic_order": "none"}, "notes_on_the_results": {"notes": ["The free electrons' plasma energy is 3.06 eV (3.3 across c and 2.5 along c). The plasmon is given for light polarised across c, where the crystal conducts best. With the transitions between bands, the lowest plasmon lies at 3.69 eV, where that polarisation's ε₁ rises through zero and ε₂, with the free electrons' part, is 1.3. By axis, the lowest plasmons are: 3.69 eV across c and 7.79 eV (a zero at 3.47 eV is too damped) along c.", "Up to 8 eV, the mean ε₂ of the transitions between bands has a local peak of 5.9 at 5.0 eV. For light polarised across c, the ε₂ of the transitions between bands is already over 1 at 0.3 eV, the lowest energy that is looked at, so no onset is given. It is over 1 at the plasmon, so no clear window, in which it would stay under 1, opens there.", "At 633 nm, depending on the polarisation, it reflects 69% across c and 72% along c, a contrast of 3 points.", "Between 0.5 and 5 eV, a small sphere of it in water absorbs with its most prominent peak at 3.19 eV, where its cross-section for each volume is 141 μm² per μm³ and ε is −3.1 + 1.8i for the polarisation that absorbs most. The sphere's plasmon needs ε₁ near −3.5 and a small ε₂.", "From 6.52 eV to 6.96 eV, ε₁ is negative for one polarisation and positive for another, and that is the widest of several such stretches. But to count as hyperbolic it has to be larger in size than ε₂ in both, and no such range is 0.05 eV wide. Within that stretch it comes nearest at 6.84 eV, where ε is −1.1 + 2.2i across c and 0.64 + 3.1i along c."]}, "run_times": {"this_property": ["r²SCAN single point with independent-particle optics (11 atoms, 225 k-points, 192 bands, k·p interpolation between the k-points): 2.1 min on 4 vCPUs (AMD EPYC)."]}}